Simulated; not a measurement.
{"series": "CHCCHCCH*, on the clean faces of conductors", "what_changes": "the face", "about": "These values are gathered from the members' own records, and the series may have further members that aren't given here. A pair of members is compared in the methods that have both. The methods disagree on it if two put it in opposite orders, each by more than any stated margin, and it's otherwise too close to tell if one is within that margin. Signs are counted likewise. A percentage is null where the mean size is within the margin. Agreement between methods doesn't show that they're right.", "quantities": [{"quantity": "the energy of 5 CH4(g) → CHCCHCCH* + 8.5 H2(g), in eV", "methods_and_checks": ["Plane-wave PAW DFT. rev-vdW-DF2 made the structures and vibrations, from starts that learned potentials proposed, and r²SCAN+rVV10, optB88-vdW and RPBE are single points on those structures. optB88-vdW is close kin to rev-vdW-DF2, so their agreement shows little, and RPBE has no dispersion, so it binds large fragments too weakly. A star marks what is adsorbed. Each fragment is alone in its cell on a clean face, where a film that grows is crowded and rough. Energies are electronic, with no zero-point energy unless they say so. Against 9 binding energies of H, O and small molecules on Ru, Rh and Ir, derived from measurements, the mean absolute error was 0.33 eV (29% of the mean size) in rev-vdW-DF2, 0.49 (43%) in r²SCAN+rVV10, 0.33 (29%) in optB88-vdW and 0.29 (25%) in RPBE. In rev-vdW-DF2, all of them were too strong. RPBE's error is mostly that of NH₃ and two alkanes, which it binds too weakly or not at all. In rev-vdW-DF2, 7 differences between them of over 0.2 eV (0.61 on average) were 25% off, and 100% had the right sign. So rev-vdW-DF2 missed our pass mark (0.2 eV and 25%, with differences under 50% off and 85% right in sign). Trends between faces are barely tested. No measured case had a halogen, a precursor or a large ligand, or was on Mo or a compound."], "members": [{"member": "CoAl(110)", "rev-vdW-DF2": 5.28, "r²SCAN+rVV10": 5.67, "optB88-vdW": 5.45, "RPBE": 6.99}, {"member": "Ir(100)", "rev-vdW-DF2": 4.13, "r²SCAN+rVV10": 4.5, "optB88-vdW": 4.34, "RPBE": 5.93}, {"member": "IrAl(110)", "rev-vdW-DF2": 6.26, "r²SCAN+rVV10": 6.84, "optB88-vdW": 6.44, "RPBE": 7.88}, {"member": "Mo(110)", "rev-vdW-DF2": 3.38, "r²SCAN+rVV10": 3.89, "optB88-vdW": 3.57, "RPBE": 5.1}, {"member": "Mo(321)", "rev-vdW-DF2": 3.71, "r²SCAN+rVV10": 4.23, "optB88-vdW": 3.9, "RPBE": 5.52}, {"member": "PtSi(011)", "rev-vdW-DF2": 6.78, "r²SCAN+rVV10": 7.29, "optB88-vdW": 6.72, "RPBE": 8.15}, {"member": "Ru(0001)", "rev-vdW-DF2": 4.47, "r²SCAN+rVV10": 4.96, "optB88-vdW": 4.73, "RPBE": 6.33}, {"member": "RuAl(100)", "rev-vdW-DF2": 6.62, "r²SCAN+rVV10": 7.48, "optB88-vdW": 6.63, "RPBE": 8.11}], "agreement": {"margin": 0.05, "all methods but RPBE": {"on_each_member's_sign": {"agree": 8, "disagree": 0}, "on_each_pair's_order": {"agree": 27, "disagree": 1}}, "all methods": {"on_each_member's_sign": {"agree": 8, "disagree": 0}, "on_each_pair's_order": {"agree": 27, "disagree": 1}}, "r²SCAN+rVV10 against rev-vdW-DF2": {"on_each_member's_sign": {"agree": 8, "disagree": 0}, "on_each_pair's_order": {"agree": 27, "disagree": 1}, "mean_difference": 0.529, "mean_absolute_difference_as_percent_of_the_mean_size": 10.4, "mean_absolute_difference_in_changes_between_members_as_percent_of_their_mean_size": 9.8}, "optB88-vdW against rev-vdW-DF2": {"on_each_member's_sign": {"agree": 8, "disagree": 0}, "on_each_pair's_order": {"agree": 28, "disagree": 0}, "mean_difference": 0.144, "mean_absolute_difference_as_percent_of_the_mean_size": 3.1, "mean_absolute_difference_in_changes_between_members_as_percent_of_their_mean_size": 7.3}, "RPBE against rev-vdW-DF2": {"on_each_member's_sign": {"agree": 8, "disagree": 0}, "on_each_pair's_order": {"agree": 27, "disagree": 0, "too_close_to_tell": 1}, "mean_difference": 1.67, "mean_absolute_difference_as_percent_of_the_mean_size": 32.9, "mean_absolute_difference_in_changes_between_members_as_percent_of_their_mean_size": 12.3}}}]}